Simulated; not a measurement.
{"formula": "SrNb2O6", "space_group": "P2_1/c", "property": "point defect", "of": {"defect": "O vacancy", "site": ["O", "4e", 0.2486, 0.1408, 0.3711]}, "method": {"name": "r²SCAN supercell at one k-point, searched from several starting structures in PBEsol, relaxed in VASP, given its energies by single points in our DFT code, corrected for its size, and set against HSE06's band edges", "program": "VASP 6.6.1 for the supercells' structures, with our DFT code for their energies, our DFT code for the band edges and the permittivity, and pydefect 0.10.1 for the correction", "known_error": "Seven anion vacancies' levels were 0.6 eV from measured ones on average; formation energies were 0.5 eV off for Schottky and Frenkel pairs, nearly all in halides, and a like calculation of neutral oxygen vacancies was 0.8 eV off. All those tests but the oxygen vacancies' had VASP's energies for the supercells, and not our DFT code's. The cells weren't relaxed again in our DFT code, which would usually change the energies only slightly. A capture's relaxation and emission peak are more sensitive to that."}, "notes": ["In such a compound of Nb, HSE06's gap may be too wide as well as too narrow, and the levels' depths err with it. The edges' error also passes into the formation energies of charged states, and of those with a shallow or localised carrier.", "The remaining notes are on the crystal's structure and ground state.", "In a wide-gap oxide of Ti, V, Nb, Ta, Mo or W, the gap in r²SCAN is typically 0 to 15% below the measured edge of absorption, by our tests."], "caution": "Some of these results are doubtful; see the notes after them.", "structure": {"cell": {"a": 7.717, "b": 5.601, "c": 11.046, "beta": 90.32}, "sites": [["Sr", "4e", 0.2499, 0.0352, 0.0391], ["Nb", "4e", 0.0122, 0.5258, 0.144], ["Nb", "4e", 0.4765, 0.0336, 0.3573], ["O", "4e", 0.0336, 0.7187, 0.9743], ["O", "4e", 0.0483, 0.6373, 0.712], ["O", "4e", 0.2486, 0.1408, 0.3711], ["O", "4e", 0.2508, 0.0328, 0.6462], ["O", "4e", 0.4491, 0.6421, 0.7129], ["O", "4e", 0.4668, 0.7195, 0.9743]], "relaxed_in": "r²SCAN", "starting_structure": "a measured one from the Crystallography Open Database"}, "values": {"host_band_gap_eV": 4.53, "stable_charges": [2, 1, 0], "further_charges_may_be_stable": true, "transition_levels": [{"charges": "+2/+1", "above_valence_band_eV": 4.22, "below_conduction_band_eV": 0.32, "kind": "electron localised at the defect"}, {"charges": "+1/0", "above_valence_band_eV": null, "below_conduction_band_eV": null}], "formation_energy_with_fermi_level_at_valence_band_top_eV": {"+2": -6.36, "+1": -2.14, "0": null}, "formation_energy_with_fermi_level_in_mid_gap_eV": -1.82, "growth_for_these_energies": {"favours_the_defect": "most", "chemical_potentials_from_elements_at_0_K_eV": {"O": -3.97}, "in_equilibrium_with": ["solid SrNb₂O₄ from the Materials Project"]}, "opposite_growth": {"chemical_potentials_from_elements_at_0_K_eV": {"O": -1.1}, "in_equilibrium_with": ["O₂ gas at 1000 K and 1 bar"], "adds_to_formation_energy_eV": 2.87}, "unpaired_electrons": {"+2": 0, "+1": 1}, "capture_of_a_carrier": {"charge_before": 1, "captures": "hole", "zero_phonon_line_eV": 4.22, "relaxation_energy_eV": 0.71, "mean_phonon_energy_meV": 73, "huang_rhys_factor": 9.8, "classical_barrier_to_nonradiative_capture_eV": 4.33, "emission_peak_if_radiative_eV": 3.51, "emission_width_at_300_K_eV": 0.57}}, "ground_state": {"method": "r²SCAN", "program": "our DFT code", "energy_above_hull_meV_per_atom": 0, "magnetic_order": "none"}, "notes_on_the_results": {"notes": ["Charges from +2 to 0 were calculated, in a supercell of 72 atoms whose images lie 9.5 Å apart. There, at one mean-value k-point, away from Γ, VASP relaxed eight defect structures with PBEsol, and then, with r²SCAN, the best at each charge that the defect held. A relaxation stops, often at its first step in the second functional, once it is predicted to gain under 4 meV more in the first or 8 meV in the second, and that gain is counted. One that runs out of steps may have up to 50 meV left. The size correction (after Kumagai and Oba) uses a static permittivity of 16 to 51 by axis. Of three sites it is on the one that is lowest at a charge of +2, by 0.52 and 0.79 eV in PBEsol. Its other charges were started only there, and on another site its levels may differ. Of the six sites that O has, only three were calculated.", "Aligned by the mean electrostatic potential, HSE06's valence-band top lies 0.72 eV below r²SCAN's, and its conduction-band bottom 0.30 eV above r²SCAN's, whose gap is 3.51 eV with the supercell's settings. Unless it is said below, a deep level stays put while those edges move, so its depth changes by that edge's shift.", "The formation energies and levels are from single points in our DFT code with r²SCAN, at the same k-point, on the structures that VASP relaxed: the perfect cell's and the defect's at a charge of +2, and also as the trapped electron distorts it. The elements' energies are our DFT code's too, as the chemical potentials are. The structures, the spins, the orbitals that decide which states count, the band masses and the relaxation that follows a capture are VASP's. So are r²SCAN's own gap and band edges above, and the energy by which the perfect crystal traps a carrier, which therefore compares only roughly with the energies here.", "At the level (+2/+1) the electron is localised on and around one Nb (one with 5 O neighbours). Its energy is taken from the orbital that it fills, in the distorted cell with that orbital empty, since r²SCAN would spread it out, and moves with the conduction-band bottom from r²SCAN to HSE06. The level (+1/0) isn't given: a further electron may well be held like the one before it, but this method can't show how deeply. It isn't known whether the defect can turn negative.", "At a charge of +2, its 2 nearest Nb (at first 1.87 to 2.12 Å away) move by 0.2 to 0.4 Å outwards. At a charge of +1 the defect has the localised electron. 39% of its orbital is on one Nb, with 30% in all on two more Nb nearby. The first Nb's 5 bonds to O, of 1.82 to 2.11 Å, lengthen by between 0.00 and 0.06 Å.", "At a charge of +1 the defect can capture a hole from the valence-band top, which frees 4.22 eV. The atoms then move, by 2.0 amu^½ Å in mass-weighted distance, and give 0.71 eV to phonons, so the emission peaks at 3.51 eV. Of that relaxation, 0.35 eV is the correction for the cell's size, mostly for the ions' polarisation beyond it. The motion and its forces are only those within the cell. By the forces that set off that motion, the phonons' mean energy is 73 meV, and so the Huang–Rhys factor is 9.8. That makes the band 0.53 eV wide at half its height in the cold, and 0.57 eV at 300 K. The two states' parabolas cross 4.3 eV up, which is the classical barrier to capture without light. Any error in HSE06's gap passes into these energies. Stiff modes rule the phonons' mean energy, so the Huang–Rhys factor is a lower bound. The hole is taken from its band's edge, though by this method it first traps itself in this crystal, by 0.84 eV, which would lower the zero-phonon line by as much. In our tests in GaN, this method's emission peaks were 0.15 to 0.9 eV too low.", "By this method an electron also traps itself in the perfect crystal, by perhaps 0.20 eV, so no more than the rest of its depth binds it to the defect.", "These numbers aren't settled, and are only for information. With the Fermi level at the valence-band top, the formation energy came out at 2.36 eV or less at a charge of 0. A bound isn't a run's energy, but that of the next charge with a weakly bound carrier added.", "O₂ is taken as no richer than at 1000 K and 1 bar, and all else is at 0 K. With the Fermi level less than 3.18 eV above the valence-band top its energy is below zero, so it would form until it had pushed the Fermi level back."]}, "run_times": {"this_property": ["Our DFT code, r²SCAN single point, 5 runs: from 19 s (72 atoms, 1 k-point) to 62 s (71 atoms, 1 k-point, charged cell) on 4 vCPUs (Intel Xeon), summing to 3.3 min.", "Our DFT code, HSE06 single point (36 atoms, 18 k-points): 1.7 min on 16 vCPUs (AMD EPYC 9R45).", "Our DFT code, r²SCAN single point with band energies, 2 runs (36 atoms, 48 k-points): 35 s (bands at 4 k-points) and 85 s (bands at 12 k-points) on 4 vCPUs (Intel Xeon).", "Our DFT code, r²SCAN DFPT Γ-point phonons, permittivity and Born charges with their ground state (36 atoms, 24 k-points, further k-points of its own for the field's response): 7 s on one H100 GPU.", "pydefect, finite-size charge corrections, 10 runs: 2 to 5 s each on 4 vCPUs (AMD EPYC), summing to 29 s.", "Its runs, timed or not, include those on the perfect crystal, and any on an element, but not those behind its hull of competing phases."]}}